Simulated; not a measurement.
{"fragment": "HfNCl2", "formula": "HfNCl2", "face": "HfN(100)", "about": "Part of a network of reactions for the thermal atomic layer deposition of HfN on itself. The slab was cut from the crystal at rev-vdW-DF2's lattice (a = 4.529 Å), and is 6.9 Å thick, with its lowest 50% of atoms held and Hf and N outermost. In rev-vdW-DF2 it had the lowest surface energy of 6 endings with the film's own formula, of 6 low-index faces that aren't polar, each in its smallest cell. In rev-vdW-DF2's tests of this slab with Cl, CO and an adatom, a finer k-mesh than the energies' moved an energy of adsorption by up to 0.02 eV (1.1%), a wider cell (where the site was the same) by 0.01 eV (0.6%), and more held layers by 0.07 eV (3.0%), where the percentages are of those energies' mean size. Its low work function can bring the program's warning of density in the vacuum, but 7.5 Å more vacuum moved the energies of NH₃, NH₂ and Br by at most 0.001 eV (0.1% of their binding). Vibrations are taken on a rigid slab, so by the reduced mass the stretch of a bond to one of its N, other than H's, can be a quarter or more too low.", "method": "Plane-wave PAW DFT. rev-vdW-DF2 made the structures and vibrations, from starts that learned potentials proposed, and r²SCAN+rVV10, optB88-vdW and RPBE are single points on those structures. optB88-vdW is close kin to rev-vdW-DF2, so their agreement shows little, and RPBE has no dispersion, so it binds large fragments too weakly. A star marks what is adsorbed. Each fragment is alone in its cell on a clean face, where a film that grows is crowded and rough. Energies are electronic, with no zero-point energy unless they say so. The slab is Hf40N40, with its lowest 40 atoms held, in a cell of 1.03 nm² by 22.5 Å, with a dipole correction. Its k-mesh is 2×2 shifted for structures and 3×3 for energies, which are extrapolated from a Gaussian smearing of 0.2 eV. Each energy had a search for lower electronic states. rev-vdW-DF2's also tested for a magnet, and the other methods have spin only where it found one. Free molecules and solids were relaxed in rev-vdW-DF2 too, in cells and meshes of their own, and each method has one cutoff for them and the slab. Atoms count as bonded within 1.22 times the sum of their covalent radii plus 0.1 Å, and hollows of different stacking aren't told apart. Wavenumbers are with the slab held still, so by the reduced mass the stretch of a bond to one of its atoms is too low, by up to about half where that atom is much the lighter.", "search": "The learned potential PET-MAD relaxed 112 starts, which were made by docking it at random sites. It then tried 64 changes to the lowest. Another learned potential relaxed 144 more starts. DFT relaxed 3 of the proposed structures.", "known_errors": ["Against 9 binding energies of H, O and small molecules on Ru, Rh and Ir, derived from measurements, the mean absolute error was 0.33 eV (29% of the mean size) in rev-vdW-DF2, 0.49 (43%) in r²SCAN+rVV10, 0.33 (29%) in optB88-vdW and 0.29 (25%) in RPBE. In rev-vdW-DF2, all of them were too strong. RPBE's error is mostly that of NH₃ and two alkanes, which it binds too weakly or not at all. In rev-vdW-DF2, 7 differences between them of over 0.2 eV (0.61 on average) were 25% off, and 100% had the right sign. So rev-vdW-DF2 missed our pass mark (0.2 eV and 25%, with differences under 50% off and 85% right in sign). Trends between faces are barely tested. No measured case had a halogen, a precursor or a large ligand, or was on Mo or a compound.", "In all 26 whole reactions that were checked against tabulated enthalpies (of metal halides, carbonyls and RuO₄), all four methods put the way from the gaseous precursor to the film too far uphill, by a mean 1.6 to 1.9 eV a molecule (47% to 57% of the mean size). Their spread doesn't show this error, and how it's shared among the steps is unknown.", "A random 75 early fragments were searched again, about three times as hard and from another seed. In rev-vdW-DF2 that found a state over 0.1 eV lower (3% of a mean formation energy) in 6 of them, by at most 0.8 eV. The larger ones among them had had about 50 to 65 starts on PET-MAD, where later ones have 112."], "formation_energy_eV": {"reaction": "Hf(solid) + 2 HCl(g) + NH3(g) → HfNCl2* + 2.5 H2(g)", "rev-vdW-DF2": -5.42, "r²SCAN+rVV10": -6.0, "optB88-vdW": -5.85, "RPBE": -4.29, "range": "1.71 eV, 32% of their mean size (0.58 eV without RPBE)", "signs": "agree"}, "in_rev-vdW-DF2": {"bonded": "Hf to 4 Hf and 1 N; Cl to 1 Hf (×2); N to 1 Hf", "bonds_to_the_slab_Å": {"Hf1–N(s)": [2.12], "Hf1–Hf(s)": [2.99, 3.26, 3.26, 3.44], "Cl2–Hf(s)": [2.68], "Cl3–Hf(s)": [2.68], "N4–Hf(s)": [2.01]}, "own_bonds_Å": {"Hf1–Cl2": 2.5, "Hf1–Cl3": 2.5, "Hf1–N4": 1.86}, "bader_charge_e": -0.93, "bader_charges_e": {"Hf1": 1.88, "Cl2": -0.72, "Cl3": -0.72, "N4": -1.37}, "work_function_eV": {"clean": 2.87, "with_it": 3.56}, "d_band_centre_of_the_bonded_atoms_when_clean_eV": 1.44, "largest_move_of_a_slab_atom_Å": 0.31, "wavenumbers_cm-1": "65 81 82 106 161 163 171 249 273 283 589 763", "poses_and_their_eV_above_it_on_the_structures_mesh": [["Hf to 4 Hf and 1 N; Cl to 1 Hf (×2); N to 1 Hf", 0.0], ["Hf to 4 Hf and 1 N; Cl to 1 Hf (×2); N to 1 Hf", 0.35], ["Hf to 4 Hf and 1 N; Cl to 1 Hf (×2); N to 2 Hf", 0.66]], "structure_Å": "Hf1 0.00 0.00 2.21; Cl2 -2.36 0.71 2.62; Cl3 1.99 -1.45 2.62; N4 0.83 1.67 2.14; Hf(s) -2.18 0.86 -0.05; Hf(s) 0.97 1.95 0.16; Hf(s) 2.00 -1.23 -0.05; Hf(s) -1.14 -2.27 -0.12; N(s) -0.09 -0.17 0.09"}, "run_times": ["a search for a fragment's poses with the learned potential PET-MAD (84 atoms): 306 s on 16 vCPUs (Intel Xeon).", "relaxations with a learned potential, and not DFT (84 atoms): 14 s on one shared H100.", "rev-vdW-DF2 relaxation of a slab, 4 runs (80 to 84 atoms): 41 to 387 s each on 16 vCPUs (AMD EPYC, Intel Xeon).", "rev-vdW-DF2 single point on a slab, with a search for lower electronic states, 3 runs (80 to 84 atoms): 29 to 457 s each on 16 vCPUs (AMD EPYC).", "r²SCAN+rVV10 single point on a slab, with a search for lower electronic states, 2 runs (80 to 84 atoms): 399 to 789 s each on 16 vCPUs (Intel Xeon).", "optB88-vdW single point on a slab, with a search for lower electronic states, 2 runs (80 to 84 atoms): 122 to 164 s each on 16 vCPUs (Intel Xeon).", "RPBE single point on a slab, with a search for lower electronic states, 2 runs (80 to 84 atoms): 51 to 96 s each on 16 vCPUs (AMD EPYC, Intel Xeon).", "rev-vdW-DF2 force constants of an adsorbate by finite differences in the DFT code (84 atoms): 396 s on 16 vCPUs (AMD EPYC)."]}